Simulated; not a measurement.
{"formula": "Np2N2Se", "space_group": "P-3m1", "property": "magnetic ground state among collinear orders", "method": {"name": "r²SCAN", "program": "dft", "known_error": "On compounds of Ce, Yb and the actinides in our tests, it told rightly whether a magnet has a net moment or is an antiferromagnet in 29 of 41, and gave moments to 30 of 43 that have no magnetic order."}, "notes": ["The moments are spins alone, and a site's is that within a sphere whose radius is about 0.4 of its atom's shortest bond.", "The values with spin–orbit coupling rest on a further run, with no atom moved and the spins started along c. All the others leave it out. A small change in an actinide's spin doesn't show that the coupling matters little.", "A partly filled 5f shell has several states in r²SCAN, and a calculation can end in one that is up to 0.1 eV per atom above the lowest, with another gap and another ranking of the magnetic orders.", "The moments on neptunium are the spins alone, without the orbital moment, which opposes the spin and is usually as large or larger. The real moments on neptunium, and their order, may be quite different, or they may vanish.", "The fillings of the 5f orbitals in these states weren't compared, so some of the difference between them may not be a coupling of the spins.", "r²SCAN puts the filled 5f levels of neptunium too high and the empty ones too low, so the real gap may be much wider than r²SCAN's.", "With spin–orbit coupling a gap in r²SCAN is usually too narrow, so it needn't be nearer the real one than the gap without."], "caution": "Some of these results are doubtful; see the notes after them.", "values": {"magnetic_order": "antiferromagnetic", "kind_of_order_is_decided_in_this_method": true, "net_moment_μB_per_formula_unit": 0.0, "site_moments_μB": {"Np": [2.53, -2.53], "N": [0.13, -0.13]}, "with_spin_orbit": {"sizes_of_spin_moments_μB": {"Np": 2.35}}, "without_it_on_the_same_k_points": {"sizes_of_spin_moments_μB": {"Np": 2.53}}, "list_of_orders": [{"order": "spins opposed in none of the Np–Np pairs at 3.57 Å, all at 4.67 Å and all at 6.08 Å", "energy_meV_per_magnetic_atom": -26}, {"order": "the ground state's order (spins opposed in all of the Np–Np pairs at 3.57 Å, all at 4.67 Å and all at 6.08 Å)", "energy_meV_per_magnetic_atom": -22}, {"order": "spins opposed in all of the Np–Np pairs at 3.57 Å, none at 4.67 Å and none at 6.08 Å", "energy_meV_per_magnetic_atom": -2.6}, {"order": "parallel spins", "energy_meV_per_magnetic_atom": 0}]}, "structure": {"cell": {"a": 3.826, "c": 7.026}, "sites": [["Np", "2d", "1/3", "2/3", 0.2955], ["N", "2d", "1/3", "2/3", 0.6274], ["Se", "1a", 0, 0, 0]], "relaxed_in": "r²SCAN", "starting_structure": "a calculated one, made by putting other elements into a structure from the Materials Project or the Crystallography Open Database and relaxing it with the learned potential PET-OMat"}, "ground_state": {"method": "r²SCAN", "program": "dft", "energy_above_hull_meV_per_atom": 0}, "notes_on_the_results": {"notes": ["By their coarse meshes of k-points, the list's energies can be several meV off.", "Spins are opposed in all of the Np–Np pairs at 3.63 Å and in none at 3.83 Å. The spins form alternating (001) layers, 2.9 to 4.2 Å apart. The pairs that Se bridges at over 140° are Np–Se–Np at 6.06 Å (180°), all opposed.", "This is the lowest state found from nine collinear starts. The list's distances and energies, per Np, are from rougher runs with fewer k-points, on the structure relaxed from parallel spins. With the two compared states relaxed and with the full k-points, this state lies 49 meV per Np below parallel spins. The order that is lowest in the list ends 3.5 meV per Np above this one. The list leaves out further states, from +17.9 up. In the list, the states at −26 and 0 are metals.", "This order ends lower than in the list, after a relaxation that strains the crystal by up to 2.1%."]}}